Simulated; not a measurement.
{"formula": "Ba(VO)2(HSeO3)2(SeO3)2", "space_group": "P2_1/c", "property": "effective masses", "method": {"name": "r²SCAN+U without spin–orbit coupling or phonons, as the bare bands' conductivity masses, averaged over each edge's carriers at 300 K", "program": "The DFT code and BoltzTraP2 26.3.1"}, "notes": ["A carrier's mass is the harmonic mean over directions.", "The distance to the next band is the least at one k-point, among the states within 0.1 eV of the edge.", "A density-of-states mass is that of one band with both spins which would hold as many carriers.", "The moments are held in their order, which a real crystal may have lost at 300 K. Another order, even of nearly the same energy, can halve or double a heavy mass.", "These masses can depend strongly on the U, and with the same U two codes differed by a quarter in one of our tests. Real carriers in such a crystal may hop as small polarons, which are left out.", "Coordinates of k are in the reciprocal axes of the conventional cell.", "The remaining notes are on the crystal's structure and ground state.", "r²SCAN+U can choose the wrong magnetic order, or give one to a crystal that really has none.", "A U can give moments to a compound with one d electron that really has none, as it does the metal SrVO₃, and VO₂, whose ions really pair."], "caution": "Some of these results are doubtful; see the notes after them.", "values": {"electron_mass_mₑ": 7.5, "electron_masses_by_direction_mₑ": {"at 2° from a": 5.0, "along b": 8.8, "at 2° from the normal to the ab plane": 12}, "electron_density_of_states_mass_mₑ": 5.1, "effective_density_of_conduction_states_at_300_K_per_cm3": 2.9e+20, "conduction_bottom_at": "near k = (0.11, 0, −0.44)", "distance_to_the_next_conduction_band_of_its_spin_eV": 0.0, "distance_to_the_conduction_bottom_of_the_other_spin_eV": 0.65, "hole_mass_mₑ": 8.7, "hole_masses_by_direction_mₑ": {"at 9° from a": 4.3, "at 9° from the normal to the ab plane": 11, "along b": 42}, "hole_density_of_states_mass_mₑ": 4.9, "effective_density_of_valence_states_at_300_K_per_cm3": 2.7e+20, "valence_top_at": "Γ", "distance_to_the_next_valence_band_of_its_spin_eV": 0.0, "distance_to_the_valence_top_of_the_other_spin_eV": 1.47}, "structure": {"cell": {"a": 9.72, "b": 7.062, "c": 9.888, "beta": 116.5}, "sites": [["Ba", "2a", 0, 0, 0], ["V", "4e", 0.2053, 0.0248, 0.4463], ["H", "4e", 0.3731, 0.0834, 0.0563], ["Se", "4e", 0.1868, 0.0068, 0.7547], ["Se", "4e", 0.4432, 0.078, 0.3106], ["O", "4e", 0.0051, 0.5648, 0.2187], ["O", "4e", 0.1535, 0.1522, 0.6036], ["O", "4e", 0.195, 0.6896, 0.997], ["O", "4e", 0.2205, 0.1609, 0.8983], ["O", "4e", 0.2718, 0.5204, 0.7835], ["O", "4e", 0.4275, 0.0875, 0.583], ["O", "4e", 0.4447, 0.4961, 0.6423]], "relaxed_in": "r²SCAN+U (U = 1 eV on V)", "starting_structure": "a calculated one from the Materials Project"}, "ground_state": {"method": "r²SCAN+U", "program": "dft", "energy_above_hull_meV_per_atom": 0, "magnetic_order": "ferromagnetic", "kind_of_order_is_decided_in_this_method": false}, "notes_on_the_results": {"notes": ["The gap of these bands, 2.11 eV, is well under HSE06's, 3.72, but HSE06 can overstate the gaps of such compounds, so either may be the nearer.", "The remaining notes are on the crystal's structure and ground state.", "The magnetic order is undecided, since the lowest states are too close to rank with confidence.", "The gap depends on the order: in r²SCAN+U and on the same k-points, another state, with opposed spins and no net moment, has a gap that is 0.08 eV wider."], "on_the_method": {"known_error": "We have no test on magnets or on bands as narrow as its electrons' and holes', whose masses depend strongly on the functional and the U, and whose real carriers often hop as small polarons."}}, "run_times": {"this_property": ["r²SCAN+U single point with band energies, 6 runs (46 atoms, 72 k-points, spin-polarised): from 34 s (bands at 1 k-point) to 4.4 min (bands at 320 k-points) on 16 vCPUs (AMD EPYC), summing to 15 min.", "BoltzTraP2, band interpolation and Boltzmann transport (46 atoms, 12 bands, 360 irreducible k-points): 5 s on 4 vCPUs (Intel Xeon).", "Together these used 4.1 vCPU-hours."]}}